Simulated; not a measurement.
{"formula": "ScPd", "space_group": "Pnma", "property": "orbital make-up of the electronic states", "method": {"name": "r²SCAN, with Löwdin's projections of the states", "program": "our DFT code", "known_error": "In our tests on 61 crystals, our DFT code and VASP agreed within 0.05 eV on a centre and 1 point on a share nine times in ten, but another choice of orbitals often changes a share by 10 to 60% of itself, and typically moves a centre by 0.1 eV, or by 0.3 for an early metal's d and 0.7 for a metal's p."}, "notes": ["Our DFT code projects the states on free atoms' orbitals, made orthogonal by Löwdin's method, and our own script averages over energy, so counts and shares are approximate.", "A shell's centre is the mean energy of the middle 80% of its filled states, over all its element's atoms, and its marks are the means around their 10% and 90% points. Its count includes its share of the bonds, so a formally empty shell has one too.", "Energies are from the Fermi level, and states are counted down to −12 eV, or −17 for Sc 3d. A shell may have gaps between its marks, so its centre is a mean and needn't be a level. Weight in a distant band can pull a mark far out, and the centre too.", "Densities of states are of both spins, and are converged to about 5%, except beside narrow peaks and in dips. Those at the Fermi level are averaged over about 0.1 eV, so beside a steep edge they take in its tail.", "The rest of the states lies in shells that aren't named, such as most elements' outer s, or in no orbital, as between the atoms. Most metals' empty p shells aren't projected on, so their neighbours' counts and shares take in part of that weight.", "The d shell of Sc is wide enough to take in part of the neighbours' states, so its weight in the filled states and at the Fermi level can be too high."], "structure": {"cell": {"a": 6.264, "b": 4.525, "c": 5.219}, "sites": [["Sc", "4c", 0.1819, 0.25, 0.1482], ["Pd", "4c", 0.0414, 0.25, 0.6617]], "relaxed_in": "r²SCAN", "starting_structure": "a calculated one from the Alexandria database"}, "values": {"filled_shells": {"Sc 3d": {"electrons_per_atom": 1.7, "centre_eV": -2.19, "lower_mark_eV": -4.6, "upper_mark_eV": -0.2}, "Pd 4d": {"electrons_per_atom": 9.3, "centre_eV": -3.67, "lower_mark_eV": -4.6, "upper_mark_eV": -2.6}}, "states_at_the_fermi_level_per_eV_per_atom": 0.57, "mean_states_per_eV_per_atom_in_ranges_from_the_fermi_level": {"−1.5 to 0 eV": 0.46, "−0.3 to 0 eV": 0.54, "0 to 0.3 eV": 0.6, "0 to 1.5 eV": 0.86}, "shares_at_the_fermi_level_percent": {"Sc 3d": 64, "Pd 4d": 7, "the rest": 28}, "states_at_the_fermi_level_per_eV_per_atom_of_its_element": {"Sc 3d": 0.73, "Pd 4d": 0.085}}, "ground_state": {"method": "r²SCAN", "program": "our DFT code", "energy_above_hull_meV_per_atom": 22, "magnetic_order": "none"}, "notes_on_the_results": {"notes": ["Within 1.5 eV of the Fermi level the density of states, per eV and atom and averaged over about 0.1 eV, is highest (1.35) at the upper end of that range. Within 1.5 eV of the Fermi level it is lowest (0.32) at −0.85 eV.", "The remaining notes are on the crystal's structure and ground state.", "The crystal lies 22 meV per atom above another structure of this formula, a measured one (COD 1523179) in space group Pm-3m."]}, "run_times": {"this_property": ["Our DFT code, r²SCAN single point with density of states (8 atoms, 336 k-points, 2,145-point k-mesh for the density of states): 18 s on 16 vCPUs (AMD EPYC)."]}}